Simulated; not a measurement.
{"formula": "Co2AuAl3", "space_group": "P4/mmm", "property": "plasma frequency and Fermi velocity", "method": {"name": "r²SCAN", "program": "The DFT code and BoltzTraP2 26.3.1", "known_error": "In our tests on 28 metals, its plasma frequencies missed the measured ones by 13% in the median and were mostly too high, most of all in the magnets Fe and FeSn, at 1.7 and 2.6 times the measured."}, "notes": ["BoltzTraP2 interpolated the bands from 234 irreducible k-points. The sums over the Fermi surface are at 300 K, without spin–orbit coupling. The plasma frequency is Drude's, unscreened. All electrons are taken to have one mean free path λ, which isn't calculated. Correlations that make electrons heavier are left out.", "These are the figures of the magnetic order that is given, and can change much with that order.", "The remaining notes are on the crystal's structure and ground state.", "r²SCAN puts the magnetic metals Cr, Fe and Co too low in energy beside many of their compounds, so one that has been made can seem unstable, most of all where that element is among its competing phases.", "r²SCAN can give a metal moments that are too large, or that the real one lacks, and can choose the wrong order."], "caution": "The crystal's structure or ground state is in some doubt; see the notes after the results.", "values": {"plasma_frequency_eV": 5.83, "rms_fermi_velocity_1e5_m_per_s": 8.2, "resistivity_times_mean_free_path_1e-16_ohm_m2": 12.7, "lowest_plasma_frequency_eV": 4.87, "highest_plasma_frequency_eV": 6.26, "resistivity_times_mean_free_path_along_best_axis_1e-16_ohm_m2": 11.1, "resistivity_times_mean_free_path_along_worst_axis_1e-16_ohm_m2": 18.2, "spin_polarisation_of_current_percent": 47}, "structure": {"cell": {"a": 2.955, "c": 8.929}, "sites": [["Co", "2g", 0, 0, 0.3399], ["Au", "1a", 0, 0, 0], ["Al", "1d", 0.5, 0.5, 0.5], ["Al", "2h", 0.5, 0.5, 0.1982]], "relaxed_in": "r²SCAN", "starting_structure": "a calculated one from the Alexandria database"}, "ground_state": {"method": "r²SCAN", "program": "dft", "energy_above_hull_meV_per_atom": 51, "magnetic_order": "ferromagnetic", "kind_of_order_is_decided_in_this_method": false}, "notes_on_the_results": {"notes": ["The plasma frequency is 6.26 eV in the ab plane and 4.87 along c, with a root mean square of 5.83.", "The resistivity times λ is 11.1 × 10⁻¹⁶ Ω m² in the ab plane and 18.2 along c, with a harmonic mean of 12.7.", "The mean plasma frequency is 5.00 eV for the majority spin and 3.00 eV for the minority spin, which add in squares. In these sums the two spins have 0.15 and 0.11 states per eV and atom, with root-mean-square velocities of 9.23 and 6.51 × 10⁵ m/s. With one relaxation time, the current's spin polarisation is 47%, in favour of the majority spin.", "The remaining notes are on the crystal's structure and ground state.", "The magnetic order is undecided, since the lowest states are too close to rank with confidence."]}, "run_times": {"this_property": ["r²SCAN single point with band energies (6 atoms, 1,152 k-points, bands at 105 k-points, spin-polarised): 21 s on 4 vCPUs (AMD EPYC).", "r²SCAN single point with band energies, 2 runs (6 atoms, 1,152 k-points, spin-polarised): 8 s (bands at 234 k-points) and 14 s (bands at 320 k-points) on 16 vCPUs (AMD EPYC).", "BoltzTraP2, band interpolation and Boltzmann transport, 2 runs (6 atoms, 9 bands): 21 s (234 irreducible k-points) and 23 s (105 irreducible k-points) on 4 vCPUs (AMD EPYC).", "Together these used 10 vCPU-minutes."]}}